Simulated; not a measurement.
{"formula": "MnRhSb6", "space_group": "C2/m", "property": "band gap", "method": {"name": "HSE06, without phonons or spin–orbit coupling", "program": "dft", "known_error": "In our tests HSE06 closed several narrow gaps, of up to 0.3 eV, and an optical one of 0.75 eV. A zero can also be false where the real crystal has a lower symmetry."}, "notes": ["The run keeps the crystal's symmetry, so it could miss a gap that needs orbitals or charges to order.", "The remaining notes are on the crystal's structure and ground state.", "r²SCAN+rVV10 can give a metal moments that are too large, or that the real one lacks, and can choose the wrong order."], "structure": {"cell": {"a": 13.189, "b": 9.346, "c": 9.371, "beta": 134.76}, "sites": [["Mn", "4e", 0.25, 0.25, 0], ["Rh", "4f", 0.25, 0.25, 0.5], ["Sb", "4i", 0.1535, 0, 0.807], ["Sb", "4i", 0.1639, 0, 0.5109], ["Sb", "8j", -0.0021, 0.3461, 0.6567], ["Sb", "8j", 0.1537, 0.1592, 0.1571]], "relaxed_in": "r²SCAN+rVV10", "starting_structure": "a calculated one from the Alexandria database"}, "values": {"band_gap_eV": 0.0}, "ground_state": {"method": "r²SCAN+rVV10", "program": "dft", "energy_above_hull_meV_per_atom": 42, "band_gap_eV": 0.0, "band_gap_with_spin_orbit_eV": 0.0, "magnetic_order": "antiferromagnetic"}, "run_times": {"this_property": ["HSE06 single point with band energies (16 atoms, 32 k-points, bands at 8 k-points, spin-polarised): 3.7 min on 16 vCPUs (Intel Xeon).", "HSE06 single point (16 atoms, 32 k-points, spin-polarised): 2.4 min on 16 vCPUs (Intel Xeon).", "Together these used 96 vCPU-minutes."]}}